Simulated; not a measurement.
{"formula": "LiPbSb", "space_group": "P4/nmm", "property": "refractive index and optical absorption", "method": {"name": "r²SCAN+rVV10 by independent particles, moved to HSE06's gap, without excitons, local fields, phonons or spin–orbit coupling", "program": "dft", "known_error": "In our test on PbTe, whose gap spin–orbit coupling nearly closes, this method falsely made it a solar cell of 28% efficiency."}, "notes": ["The onsets share the error of HSE06's gap. In our tests on 56 compounds of Tl, Pb or Bi, HSE06 without spin–orbit coupling missed the measured gap by 0.5 eV on average, and was usually too wide.", "Coordinates of k are in the reciprocal axes of the conventional cell.", "The remaining notes are on the crystal's structure and ground state.", "Without spin–orbit coupling, the gap in r²SCAN+rVV10 of a compound of Pb, Bi or Po can be far wider than the real one, as it is in PbTe and Bi₂Te₃.", "With spin–orbit coupling a gap in r²SCAN+rVV10 is usually too narrow, so it needn't be nearer the real one than the gap without."], "caution": "Some of these results are doubtful; see the notes after them.", "structure": {"origin_choice": 2, "cell": {"a": 4.684, "c": 6.969}, "sites": [["Li", "2a", 0.75, 0.25, 0], ["Pb", "2c", 0.25, 0.25, 0.3248], ["Sb", "2c", 0.25, 0.25, 0.76]], "relaxed_in": "r²SCAN+rVV10", "starting_structure": "a calculated one from the Open Quantum Materials Database"}, "values": {"refractive_index_at_long_wavelengths": 6.07, "electronic_permittivity": 36.8, "refractive_index_at_589_nm": 4.15, "refractive_index_at_589_nm_by_polarisation": {"across c": 2.73, "along c": 7.27}, "birefringence_at_long_wavelengths": 1.182, "birefringence_at_589_nm": 4.544, "abbe_number": null, "onset_of_direct_absorption_at_1_per_μm_eV": 1.18, "onset_above_band_gap_eV": 0.68, "onset_of_direct_absorption_at_10_per_μm_eV": 1.25, "direct_absorption_at_589_nm_per_μm": 120, "efficiency_of_an_ideal_solar_cell_0.5_μm_thick_by_direct_absorption_percent": 8.5}, "ground_state": {"method": "r²SCAN+rVV10", "program": "dft", "energy_above_hull_meV_per_atom": 0, "magnetic_order": "none"}, "notes_on_the_results": {"notes": ["Spin–orbit coupling takes much of HSE06's gap, so this spectrum, which lacks it, may be far from the real one.", "Every transition is moved up by 0.18 eV, which makes the least direct gap 1.18 eV, as in HSE06. The band gap in HSE06 is 0.50 eV, and without phonons nothing is absorbed between the two.", "The transition across r²SCAN+rVV10's least direct gap, at a point near k = (0.42, 0, 0.28), is allowed: its Kane energy 2|p|²/m is 6.92 eV, as a mean over polarisations (10 across c and 0.00 along c). Another strong transition lies only 0.08 eV higher, and isn't counted.", "Up to 8 eV, the mean ε₂, smoothed by 0.1 eV, has peaks of 113 at 1.5 eV and 6.3 at 4.3 eV.", "Light of 589 nm lies above the direct gap, so the index there is the real part of a complex one, which we haven't tested and which can change fast with the wavelength. The mean index doesn't rise from 656 nm to 486, where it is 4.83 and 2.00, so it has no Abbe number.", "Sunlight (AM1.5G) offers 66.8 mA/cm² above the band gap of 0.50 eV, of which a film 500 nm thick on a mirror, with no reflection at its front, absorbs 41.0 by direct transitions. With only the radiative loss of a perfect absorber with that gap, a film's efficiency would be 8.5%. With so indirect a gap a real film also absorbs with a phonon's help, as silicon does, and could be far more efficient.", "Spin–orbit coupling, which is left out, leaves little or no band gap, and may move the onsets too. A solar cell's efficiency could be far from this one."]}, "run_times": {"this_property": ["HSE06 single point with band energies (6 atoms, 108 k-points, bands at 5 k-points): 13 s on 16 vCPUs (AMD EPYC).", "r²SCAN+rVV10 single point with independent-particle optics (6 atoms, 216 k-points, 61 bands, k·p interpolation between the k-points): 35 s on 4 vCPUs (Intel Xeon).", "r²SCAN+rVV10 single point with independent-particle optics (6 atoms, 216 k-points, 1 k-point for the optics, 10 empty bands): 13 s on 4 vCPUs (Intel Xeon).", "Together these used 6.7 vCPU-minutes."]}}